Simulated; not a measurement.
{"formula": "Sr2RhIr3Sn4", "space_group": "P-4m2", "property": "electric field gradients and quadrupole couplings", "method": {"name": "r²SCAN", "program": "dft", "known_error": "These runs use's own PAW data, which differ from the ground state's."}, "notes": ["The gradients are for atoms at rest. Vzz is the tensor's principal value of largest size. A coupling is the size of eQVzz/h, for the isotope's tabulated quadrupole moment Q (Stone, IAEA, INDC(NDS)-0833, 2021). A site's number counts its element's sites in the structure's order.", "Spin–orbit coupling is left out, which can move the gradients at and beside Ir and Sn. In our tests it moved some heavy elements' by next to nothing, and Bi's in Bi₂Se₃ by over half."], "caution": "Some of these results are doubtful; see the notes after them.", "values": {"sites": {"Sr": {"Vzz_1e21_V_per_m2": 2.18, "asymmetry": 0.32, "isotope": "87Sr", "quadrupole_coupling_size_MHz": 16.1, "highest_NQR_line_MHz": 2.65}, "Rh": {"Vzz_1e21_V_per_m2": 1.04, "asymmetry": 0.0}, "Ir1": {"Vzz_1e21_V_per_m2": 8.67, "asymmetry": 0.0, "Vzz_axis": "along c", "isotope": "191Ir", "quadrupole_coupling_size_MHz": 171, "highest_NQR_line_MHz": 85.5}, "Ir2": {"Vzz_1e21_V_per_m2": -8.75, "asymmetry": 0.04, "Vzz_axis": "along c (towards a neighbouring Sn)", "isotope": "191Ir", "quadrupole_coupling_size_MHz": 173, "highest_NQR_line_MHz": 86.4}, "Sn1": {"Vzz_1e21_V_per_m2": -8.22, "asymmetry": 0.0}, "Sn2": {"Vzz_1e21_V_per_m2": -7.4, "asymmetry": 0.0}, "Sn3": {"Vzz_1e21_V_per_m2": -8.39, "asymmetry": 0.54}}}, "structure": {"cell": {"a": 4.528, "c": 10.85}, "sites": [["Sr", "2g", 0, 0.5, 0.2448], ["Rh", "1a", 0, 0, 0], ["Ir", "1b", 0.5, 0.5, 0], ["Ir", "2g", 0, 0.5, 0.6308], ["Sn", "1c", 0.5, 0.5, 0.5], ["Sn", "1d", 0, 0, 0.5], ["Sn", "2g", 0, 0.5, 0.8745]], "relaxed_in": "r²SCAN", "starting_structure": "a calculated one from the Alexandria database"}, "ground_state": {"method": "r²SCAN", "program": "dft", "energy_above_hull_meV_per_atom": 0, "magnetic_order": "none"}, "notes_on_the_results": {"notes": ["By Löwdin's projections in the DFT code, Ir1's d orbitals hold 8.21 electrons, and dxy + dx²−y² − (dxz + dyz)/2 − dz² is −0.19, with z along the axis of Vzz; Ir2's d orbitals hold 8.28 electrons, and dxy + dx²−y² − (dxz + dyz)/2 − dz² is +0.02, with z along the axis of Vzz. These counts move charge from anions to cations, so they compare only between sites with like neighbours, and to about 0.03 electron. A positive imbalance makes Vzz more positive, but uneven p orbitals, which aren't counted, often outweigh it.", "The gradient at Ir1 and Ir2 is less sure than the known error says.", "At Sr, Rh, Sn1, Sn2 and Sn3, a coarser mesh of k-points may change the gradient by up to a quarter, or by 0.04 × 10²¹ V/m² where it is small."]}, "run_times": {"this_property": ["r²SCAN single point with electric field gradients (10 atoms, 1,690 k-points): 5.4 min on 4 vCPUs (Intel Xeon).", "r²SCAN single point with electric field gradients on a coarser k-mesh as a check (10 atoms, 784 k-points): 1.9 min on 4 vCPUs (Intel Xeon).", "r²SCAN single point (10 atoms, 384 k-points): 43 s on 4 vCPUs (AMD EPYC).", "Together these used 32 vCPU-minutes."]}}